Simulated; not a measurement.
{"case": "Mg in place of Ga at the interface of Pt(001) on GaAs(001)", "method": "The results below are calculated by density functional theory, and not measured. Each follows the name of its functional. The learned potential PET-MAD relaxed 66 starting structures. From its lowest and displacements of the best, r²SCAN in our DFT code (PAW, 500 eV, Gaussian smearing of 0.1 eV) relaxed 13 to 0.02 eV/Å on a shifted 3×3 k-mesh, and gave the listed sites' values on 5×5. The slab has a dipole correction. Its two ends are held, at the distance that PET-MAD's relaxation or else the clean cell gave, unless r²SCAN's stress across it was over 0.3 GPa and so reset that. HSE06, also in our DFT code, ran on the whole cell at r²SCAN's structures. Its value is its difference from r²SCAN on 2×2, added to r²SCAN's. Taking that on 2×2 with another shift instead moves the energies and shifts that are given by up to 0.03 eV. For 2 of HSE06's sites our DFT code warned that a state with a gap or unpaired electrons might lie lower, which wasn't pursued. Band edges are the bulk crystal's in the same functional, placed in the cell by the potential at its atoms. For the lower density, only each region's lowest site, and any undistorted rival of a distorted one, were relaxed again by r²SCAN in a wider cell, with spin where they had it and values on 3×3. The meshes leave a change of under about 0.03 eV between the densities unresolved. A site has spin only where a moment is given. Nothing has spin–orbit coupling.", "check_against_measurements": "Too few measurements were found to check this method on compounds: r²SCAN missed 5 measured shifts of the barrier, all but one by hydrogen at an unknown density, by 0.06 eV (root mean square), against 0.14 eV for guessing no change. At contacts on Si and Ge the same method failed its checks of both segregation energies and shifts. No measurement tested a segregation or partition energy at a contact on a compound, which site is lowest, the barriers themselves, or any value in HSE06 or at the lower density.", "numerical_checks": "In 24 cases at contacts, r²SCAN single points in VASP came within 0.08 eV of our DFT code's for one segregation energy each and any shift, and a finer k-mesh moved those by up to 0.04 eV. A longer search found no lower site for that energy but for a form of Se in Si that only a dense sheet can take. A slab thinner by a fifth moved four dopants' energies at one contact by up to 0.07 eV from the semiconductor's interior and 0.13 eV from the metal's.", "limits": "This is one ordered interface at 0 K, with one dopant atom in each cell. It has no steps, dislocations, vacancies, clusters or second phases, which can dominate a real sample, and nothing tests whether so much of the dopant would dissolve.", "interface": "Calculated figures here are r²SCAN's, unless another method is named. Pt (fcc, space group Fm-3m, with a = 3.94 Å before straining) is laid with its (001) face on GaAs(001), and its [1 0 0] direction along the semiconductor's [1 1 0]. The semiconductor has r²SCAN's own lattice, and the contact is strained to fit it, by +1.7% both along that direction and across it. That leaves it under a mean tension of 1.9 GPa, which a relaxed film lacks. That stress lowers a dopant's energy inside the contact by about 0.06 eV for each 5 Å³ that it adds, and does the opposite for one that shrinks the crystal. This orientation was picked because it fits a small cell, and needn't be the one in which a real film grows. The GaAs ends in a plane of 4 Ga. The next plane has 8 Pt, and the one over it 8 Pt. The bonds from the semiconductor to the contact, up to 1.2 times the sum of the covalent radii, are 16 Ga–Pt of 2.54 to 2.59 Å and 2 As–Pt of 2.69 Å. The slab has 30 Å of the semiconductor under 16 Å of the contact. The contact's far face is held on the strained crystal's sites, and is bare. The clean slab is calculated without spin, though r²SCAN would give the contact moments of up to 0.4 μB an atom, which the real metal lacks. Hydrogen closes 6 of the 8 bonds of the semiconductor's far face, and lone pairs fill the rest. The learned potential PET-MAD searched over where each crystal ends and how the two lie, with single atoms of Pt added or removed, and r²SCAN relaxed 10 of its lowest structures. The lowest of those was taken, with chemical potentials in the middle of their range. Short anneals with that potential then found no lower arrangement of the same atoms. The search may have missed a lower structure, and kept only abrupt ones, so any mixing or further reaction of the two crystals is left out. The structure wasn't compared with a measured one.", "definitions": "The segregation energy is that of the cell with Mg on the lowest site found at the interface, less that with it on the lowest found in one side's interior, both in place of Ga. It is negative where the dopant prefers the interface, which reaches from about 4.0 Å under the boundary to 3.7 Å over it. The boundary is the height at which GaAs, below, meets Pt. The energies in sites count from that lowest site at the interface. Every cell is neutral and has one dopant, so in an interior too the dopants form a sheet. Its carriers can pass to the other side, 1 to 2 nm away, so that reference isn't a bulk crystal's at a set Fermi level. The shift is the doped cell's barrier for electrons less the clean cell's, from the electrostatic potential at the deep atoms of each side, so that it includes any band bending in the first 1 to 2 nm. The barrier for holes changes by as much the other way. A barrier lies between the Fermi level and a band edge of bulk GaAs, and is negative where the Fermi level is in that band. It wasn't tried in place of As or Pt or as an interstitial, where it may lie lower.", "warnings": ["HSE06 had a coarse k-mesh here, on which other contacts' shifts were up to about 0.1 eV off.", "Some of these results are doubtful; see the notes after them."], "dopant_density_in_1e14_per_cm2": 1.56, "segregation_energy_eV": {"from the interior of GaAs": {"r2SCAN": -0.57, "HSE06": -0.74}}, "electron_barrier_shift_eV": {"r2SCAN": 0.34, "HSE06": 0.43}, "lowest_site_at_the_interface": {"relaxed_in": "r2SCAN", "place": "the third atomic layer of GaAs", "sort": "in place of Ga", "height_over_the_boundary_A": -3.5, "neighbours": "4 As at 2.55 Å", "replaces_atom": 100}, "barriers_eV": {"r2SCAN": {"clean": {"for electrons": 0.59, "for holes": 0.37}, "doped": {"for electrons": 0.93, "for holes": 0.03}}, "HSE06": {"clean": {"for electrons": 0.84, "for holes": 0.51}, "doped": {"for electrons": 1.27, "for holes": 0.08}}}, "at_a_lower_density_in_r2SCAN": {"dopant_density_in_1e14_per_cm2": 0.78, "segregation_energy_eV": {"from the interior of GaAs": -0.54}, "electron_barrier_shift_eV": 0.21, "neighbours_at_the_interface": "4 As at 2.57 Å"}, "sites": [{"relaxed_in": "r2SCAN", "place": "the interior of GaAs", "sort": "in place of Ga", "height_over_the_boundary_A": -15.0, "neighbours": "4 As at 2.53 Å", "replaces_atom": 61, "counts_as_the_interface": false, "energy_eV": {"r2SCAN": 0.57, "HSE06": 0.74}, "raises_the_upper_ends_levels_against_the_lowers_by_eV": {"r2SCAN": -0.44}}, {"relaxed_in": "r2SCAN", "place": "the seventh atomic layer of GaAs", "sort": "in place of Ga", "height_over_the_boundary_A": -9.3, "neighbours": "4 As at 2.53 to 2.54 Å", "replaces_atom": 65, "counts_as_the_interface": false, "energy_eV": {"r2SCAN": 0.44}, "raises_the_upper_ends_levels_against_the_lowers_by_eV": {"r2SCAN": -0.38}}, {"relaxed_in": "r2SCAN", "place": "the third atomic layer of GaAs", "sort": "in place of Ga", "height_over_the_boundary_A": -3.5, "neighbours": "4 As at 2.55 Å", "replaces_atom": 100, "counts_as_the_interface": true, "energy_eV": {"r2SCAN": 0.0, "HSE06": 0.0}, "electron_barrier_shift_eV": {"r2SCAN": 0.34, "HSE06": 0.43}}, {"relaxed_in": "r2SCAN", "place": "the first atomic layer of GaAs", "sort": "in place of Ga", "height_over_the_boundary_A": -0.9, "neighbours": "2 As at 2.49 to 2.59 Å and 4 Pt at 2.62 to 2.69 Å", "replaces_atom": 82, "counts_as_the_interface": true, "energy_eV": {"r2SCAN": 0.24}, "electron_barrier_shift_eV": {"r2SCAN": 0.11}}], "change_in_an_electrons_potential_energy": {"about": "In r²SCAN, with the dopant on that lowest site: the median over the other atoms in slices of 4 Å, against the deep atoms of GaAs.", "height_over_the_boundary_A": [-30, -26, -22, -18, -14, -10, -7, -2, 2, 6, 9, 13, 16], "eV": [-0.01, 0.0, 0.0, 0.0, 0.02, 0.04, 0.07, -0.2, -0.35, -0.34, -0.34, -0.34, -0.34]}, "structures": {"about": "Cartesian positions in Å, both relaxed in r²SCAN. The doped one has the lowest site at the interface, and began from PET-MAD's relaxed structure. Atoms count from 1.", "cell": [[8.0141, 0.0, 0.0], [0.0, 8.0141, 0.0], [0.0, 0.0, 60.8403]], "boundary_z": 38.16, "held_atoms": [1, 2, 8, 9, 15, 16, 22, 23, 29, 30, 31, 32, 33, 34, 123, 124, 129, 130, 135, 136, 141, 142, 147, 148, 153, 154, 159, 160, 165, 166], "clean": ["As 1.995 0.055 7.341", "Ga 4.171 4.026 8.948", "As 3.997 6.024 10.361", "Ga 6.001 1.984 11.778", "As 6.001 4.008 13.180", "Ga -0.001 0.003 14.614", "As 8.004 2.006 16.031", "As 1.994 3.874 7.729", "Ga 3.824 0.018 8.948", "As 3.997 2.017 10.360", "Ga 6.001 6.032 11.780", "As 6.001 0.002 13.211", "Ga 7.995 4.010 14.614", "As 8.004 6.013 16.031", "As 6.002 7.880 7.730", "Ga 7.831 4.026 8.948", "As 8.005 6.025 10.361", "Ga 1.994 2.025 11.780", "As 1.994 4.009 13.212", "Ga 3.989 0.003 14.614", "As 3.998 2.006 16.031", "As 6.001 4.060 7.341", "Ga 0.165 0.019 8.948", "As 8.005 2.018 10.361", "Ga 1.994 5.991 11.779", "As 1.994 0.001 13.181", "Ga 4.007 4.010 14.614", "As 3.998 6.013 16.031", "H 1.994 6.561 7.213", "H 1.994 4.654 6.445", "H 1.993 2.507 7.095", "H 6.002 6.513 7.095", "H 6.001 0.646 6.446", "H 6.001 2.552 7.217", "Ga 1.994 6.011 17.447", "As 1.994 0.003 18.863", "Ga 3.996 4.010 20.285", "As 3.994 6.013 21.703", "Ga 6.001 2.006 23.114", "As 6.001 4.010 24.529", "Ga 7.995 0.003 25.956", "As 7.990 2.006 27.374", "Ga 1.994 6.013 28.763", "As 1.994 0.003 30.169", "Ga 3.955 4.010 31.629", "Ga 1.994 2.009 17.448", "As 1.994 4.010 18.867", "Ga 3.994 0.003 20.285", "As 3.994 2.006 21.702", "Ga 6.001 6.014 23.114", "As 6.001 0.003 24.530", "Ga 7.995 4.010 25.956", "As 7.990 6.013 27.374", "Ga 1.994 2.006 28.763", "As 1.994 4.010 30.169", "Ga 3.955 0.003 31.629", "Ga 6.001 6.016 17.451", "As 6.001 0.003 18.871", "Ga 8.005 4.010 20.285", "As 8.007 6.013 21.703", "Ga 1.994 2.007 23.127", "As 1.994 4.010 24.548", "Ga 4.006 0.003 25.956", "As 4.012 2.006 27.374", "Ga 6.001 6.013 28.821", "As 6.001 0.003 30.251", "Ga 0.032 4.010 31.629", "Ga 6.001 2.004 17.450", "As 6.001 4.010 18.867", "Ga 8.007 0.003 20.285", "As 8.007 2.006 21.702", "Ga 1.994 6.013 23.127", "As 1.994 0.003 24.547", "Ga 4.006 4.010 25.956", "As 4.012 6.013 27.374", "Ga 6.001 2.006 28.821", "As 6.001 4.010 30.251", "Ga 0.032 0.003 31.629", "As 3.927 6.013 33.047", "Ga 6.000 2.006 34.329", "As 6.000 4.010 35.696", "Ga 7.819 0.003 37.338", "Pt 7.984 2.006 38.904", "Pt 6.000 2.006 40.954", "Pt 3.981 2.006 42.836", "Pt 3.919 0.003 40.898", "Pt 1.993 0.003 42.835", "Pt 1.993 0.002 38.725", "As 3.927 2.006 33.047", "Ga 6.000 6.013 34.329", "As 6.000 0.003 35.696", "Ga 7.819 4.010 37.338", "Pt 7.983 6.014 38.904", "Pt 6.000 6.013 40.954", "Pt 3.981 6.014 42.836", "Pt 3.919 4.010 40.898", "Pt 1.993 4.010 42.835", "Pt 1.993 4.011 38.725", "As 0.059 6.013 33.047", "Ga 1.993 2.006 34.605", "As 1.993 4.010 36.041", "Ga 4.181 0.003 37.338", "Pt 4.016 2.006 38.904", "Pt 1.993 2.006 40.847", "Pt 0.005 2.006 42.836", "Pt 0.067 0.003 40.898", "Pt 6.000 0.003 42.812", "Pt 6.000 0.003 39.110", "As 0.059 2.006 33.047", "Ga 1.993 6.013 34.606", "As 1.993 0.003 36.041", "Ga 4.181 4.010 37.338", "Pt 4.017 6.013 38.904", "Pt 1.993 6.013 40.847", "Pt 0.005 6.014 42.836", "Pt 0.067 4.010 40.898", "Pt 6.000 4.010 42.812", "Pt 6.000 4.010 39.110", "Pt 6.000 2.006 44.730", "Pt 4.005 2.006 46.669", "Pt 1.993 2.007 48.607", "Pt 8.002 2.007 50.527", "Pt 6.000 2.006 52.421", "Pt 3.997 2.006 54.340", "Pt 3.995 0.003 44.751", "Pt 1.993 0.003 46.679", "Pt 8.006 0.003 48.605", "Pt 6.000 0.003 50.523", "Pt 3.996 0.003 52.421", "Pt 1.993 0.003 54.340", "Pt 6.000 6.014 44.730", "Pt 4.005 6.014 46.669", "Pt 1.993 6.014 48.607", "Pt 8.002 6.014 50.527", "Pt 6.000 6.014 52.421", "Pt 3.997 6.014 54.340", "Pt 3.995 4.010 44.751", "Pt 1.993 4.010 46.679", "Pt 8.006 4.010 48.605", "Pt 6.000 4.010 50.523", "Pt 3.996 4.010 52.421", "Pt 1.993 4.010 54.340", "Pt 1.993 2.006 44.754", "Pt 7.995 2.006 46.669", "Pt 6.000 2.007 48.611", "Pt 3.997 2.007 50.527", "Pt 1.993 2.006 52.421", "Pt 8.004 2.006 54.340", "Pt 8.005 0.003 44.751", "Pt 6.000 0.003 46.675", "Pt 3.994 0.003 48.605", "Pt 1.993 0.003 50.526", "Pt 8.004 0.003 52.421", "Pt 6.000 0.003 54.340", "Pt 1.993 6.014 44.754", "Pt 7.995 6.014 46.669", "Pt 6.000 6.014 48.611", "Pt 3.997 6.014 50.527", "Pt 1.993 6.014 52.421", "Pt 8.004 6.014 54.340", "Pt 8.005 4.010 44.751", "Pt 6.000 4.010 46.675", "Pt 3.994 4.010 48.605", "Pt 1.993 4.010 50.526", "Pt 8.004 4.010 52.421", "Pt 6.000 4.010 54.340"], "doped": ["As 1.995 0.055 7.292", "Ga 4.171 4.026 8.899", "As 3.998 6.024 10.313", "Ga 6.001 1.984 11.730", "As 6.001 4.008 13.133", "Ga -0.001 0.003 14.567", "As 8.005 2.006 15.986", "As 1.994 3.874 7.680", "Ga 3.824 0.018 8.899", "As 3.997 2.017 10.312", "Ga 6.001 6.032 11.732", "As 6.001 0.002 13.164", "Ga 7.996 4.009 14.567", "As 8.004 6.013 15.985", "As 6.002 7.880 7.681", "Ga 7.831 4.026 8.899", "As 8.005 6.025 10.313", "Ga 1.994 2.025 11.732", "As 1.994 4.008 13.165", "Ga 3.989 0.003 14.567", "As 3.998 2.006 15.986", "As 6.001 4.060 7.293", "Ga 0.165 0.019 8.899", "As 8.005 2.018 10.312", "Ga 1.994 5.991 11.731", "As 1.994 0.001 13.134", "Ga 4.007 4.009 14.567", "As 3.998 6.013 15.985", "H 1.994 6.561 7.164", "H 1.994 4.654 6.397", "H 1.993 2.507 7.046", "H 6.002 6.513 7.047", "H 6.001 0.646 6.397", "H 6.001 2.552 7.169", "Ga 1.994 6.011 17.402", "As 1.994 0.002 18.819", "Ga 3.998 4.011 20.241", "As 3.996 6.013 21.662", "Ga 6.001 2.006 23.071", "As 6.001 4.006 24.491", "Ga 8.000 0.009 25.915", "As 7.993 2.006 27.345", "Ga 1.994 6.013 28.728", "As 1.994 -0.008 30.146", "Ga 3.978 4.013 31.589", "Ga 1.994 2.008 17.404", "As 1.994 4.010 18.823", "Ga 3.996 0.001 20.241", "As 3.997 2.006 21.656", "Ga 6.001 6.013 23.077", "As 6.001 0.006 24.491", "Ga 8.000 4.003 25.915", "As 8.002 6.013 27.318", "Ga 1.994 2.006 28.746", "As 1.994 4.019 30.146", "Ga 3.978 -0.001 31.589", "Ga 6.001 6.015 17.404", "As 6.001 0.002 18.825", "Ga 8.005 4.011 20.241", "As 8.007 6.013 21.662", "Ga 1.994 2.006 23.076", "As 1.994 4.004 24.500", "Ga 4.002 0.009 25.915", "As 4.010 2.006 27.345", "Ga 6.001 6.013 28.737", "As 6.001 -0.032 30.187", "Ga 0.010 4.013 31.589", "Ga 6.001 2.004 17.405", "As 6.001 4.011 18.821", "Ga 8.007 0.001 20.241", "As 8.006 2.006 21.656", "Ga 1.994 6.013 23.086", "As 1.994 0.008 24.500", "Ga 4.003 4.003 25.915", "As 4.001 6.013 27.318", "Ga 6.001 2.006 28.797", "As 6.001 4.043 30.187", "Ga 0.010 -0.001 31.589", "As 3.908 6.013 33.052", "Ga 6.001 2.006 34.203", "As 6.001 3.984 35.656", "Ga 7.790 0.012 37.330", "Pt 7.994 2.007 38.921", "Pt 6.000 2.007 40.959", "Pt 3.979 2.007 42.838", "Pt 3.918 0.003 40.908", "Pt 1.993 0.005 42.850", "Pt 1.993 -0.026 38.738", "As 3.950 2.006 32.958", "Ga 6.001 6.013 34.304", "As 6.000 0.028 35.656", "Ga 7.790 4.001 37.330", "Pt 7.980 6.014 38.918", "Pt 6.000 6.014 40.960", "Pt 3.983 6.014 42.842", "Pt 3.918 4.011 40.908", "Pt 1.993 4.009 42.850", "Pt 1.994 4.039 38.738", "As 0.080 6.013 33.052", "Mg 1.994 2.007 34.596", "As 1.993 4.033 36.152", "Ga 4.211 0.012 37.330", "Pt 4.006 2.007 38.921", "Pt 1.993 2.007 40.850", "Pt 0.008 2.007 42.838", "Pt 0.069 0.003 40.908", "Pt 6.000 0.005 42.818", "Pt 6.000 0.005 39.112", "As 0.038 2.006 32.959", "Ga 1.994 6.013 34.696", "As 1.993 -0.020 36.152", "Ga 4.211 4.001 37.330", "Pt 4.021 6.014 38.918", "Pt 1.993 6.014 40.871", "Pt 0.004 6.014 42.842", "Pt 0.069 4.011 40.908", "Pt 6.000 4.008 42.818", "Pt 6.000 4.008 39.112", "Pt 6.000 2.007 44.732", "Pt 4.008 2.007 46.675", "Pt 1.993 2.007 48.609", "Pt 8.003 2.007 50.528", "Pt 6.000 2.007 52.421", "Pt 3.997 2.007 54.340", "Pt 3.996 0.004 44.757", "Pt 1.993 0.004 46.683", "Pt 8.005 0.003 48.607", "Pt 6.000 0.004 50.526", "Pt 3.996 0.003 52.421", "Pt 1.993 0.003 54.340", "Pt 6.000 6.014 44.733", "Pt 4.009 6.014 46.675", "Pt 1.993 6.014 48.609", "Pt 8.003 6.014 50.528", "Pt 6.000 6.014 52.421", "Pt 3.997 6.014 54.340", "Pt 3.996 4.009 44.757", "Pt 1.993 4.010 46.683", "Pt 8.005 4.010 48.607", "Pt 6.000 4.010 50.526", "Pt 3.996 4.010 52.421", "Pt 1.993 4.010 54.340", "Pt 1.993 2.007 44.764", "Pt 7.993 2.007 46.675", "Pt 6.000 2.007 48.614", "Pt 3.997 2.007 50.528", "Pt 1.993 2.007 52.421", "Pt 8.004 2.007 54.340", "Pt 8.005 0.004 44.757", "Pt 6.000 0.004 46.678", "Pt 3.995 0.003 48.607", "Pt 1.993 0.003 50.527", "Pt 8.004 0.003 52.421", "Pt 6.000 0.003 54.340", "Pt 1.993 6.014 44.765", "Pt 7.992 6.014 46.675", "Pt 6.000 6.014 48.615", "Pt 3.997 6.014 50.528", "Pt 1.993 6.014 52.421", "Pt 8.004 6.014 54.340", "Pt 8.005 4.009 44.757", "Pt 6.000 4.010 46.678", "Pt 3.995 4.011 48.607", "Pt 1.993 4.010 50.527", "Pt 8.004 4.010 52.421", "Pt 6.000 4.010 54.340"]}, "notes_on_the_results": {"warnings": ["In r²SCAN the Fermi level of the doped cell lies at or past a band edge of GaAs. Carriers then limit the shift, which depends on the method's gap and the slab's thickness.", "In r²SCAN a site about halfway to the interior of GaAs differs from the like site there by −0.13 eV, so that reference depends on its depth or its neighbours."]}, "run_times": ["r²SCAN relaxation in our DFT code, 15 runs (166 atoms): 454 to 1,591 s each on 16 vCPUs (AMD EPYC).", "search of the dopant's sites with the learned potential PET-MAD (166 atoms): 272 s on 16 vCPUs (AMD EPYC).", "r²SCAN single point in our DFT code, 11 runs (166 to 332 atoms): 325 to 2,068 s each on 32 vCPUs (AMD EPYC).", "HSE06 single point in our DFT code, 3 runs (166 atoms): 465 to 561 s each on 32 vCPUs (AMD EPYC).", "r²SCAN single point in our DFT code, 6 runs (166 atoms): 158 to 383 s each on 16 vCPUs (AMD EPYC).", "run in our DFT code that needed a larger machine, 3 runs (166 atoms): 599 to 682 s each on 32 vCPUs (AMD EPYC).", "run in our DFT code that needed a larger machine, 2 runs (166 atoms): 490 to 694 s each on 60 vCPUs (AMD EPYC, Intel Xeon).", "HSE06 single point in our DFT code, 3 runs (166 atoms): 478 to 633 s each on 60 vCPUs (AMD EPYC, Intel Xeon).", "r²SCAN relaxation in our DFT code, 3 runs (332 atoms): 632 to 739 s each on 32 vCPUs (AMD EPYC).", "r²SCAN band edges of a bulk crystal in our DFT code, 2 runs (2 atoms): 5 to 7 s each on 16 vCPUs (AMD EPYC).", "HSE06 band edges of a bulk crystal in our DFT code (2 atoms): 8 s on 16 vCPUs (AMD EPYC)."]}